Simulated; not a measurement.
{"formula": "TiSn9O20", "space_group": "C2/m", "property": "point defect", "of": {"defect": "interstitial H"}, "method": {"name": "DD-RSH-CAM supercell at one k-point, with the atoms held where r²SCAN left them after a search in PBEsol, and corrected for its size", "program": "Our DFT code for the hybrid's energies, with VASP 6.6.1 for the search and the defect's orbitals, our DFT code for the band gap and the permittivities, and pydefect 0.10.1 for the correction", "known_error": "This sort of defect wasn't checked systematically, but donors' levels deeper than 0.1 eV were 0.4 eV from measured ones on average, and anion vacancies' 0.2 eV. Those checks against measurement, and any on this hybrid's levels in the notes, took its energies from VASP, and weren't repeated with our DFT code's, which are used here."}, "notes": ["Charges from +1 to −1 were calculated, in a supercell of 90 atoms whose images lie 10.0 Å apart. There, at one mean-value k-point, away from Γ, VASP relaxed ten defect structures with PBEsol, and then, with r²SCAN, the best at each charge that the defect held. A relaxation stops, often at its first step in the second functional, once it is predicted to gain under 4 meV more in the first or 8 meV in the second, and that gain is counted. One that runs out of steps may have up to 50 meV left. The size correction (after Kumagai and Oba) uses a static permittivity of 12.7 to 17.0 by axis.", "But for a few atoms, the crystal's cell is nearly 5 copies of a smaller one. The smaller cell's bands and phonon branches are folded into this one's zone, so a gap may be direct, or a state or mode lie at Γ, only by that folding.", "Only its likeliest places were calculated, so a lower one may have been missed. Only the nearest neighbours are listed, so longer bonds may be left out.", "The remaining notes are on the crystal's structure and ground state.", "The gap in r²SCAN is typically 20 to 30% too narrow, by our tests."], "values": {"host_band_gap_eV": 4.47, "stable_charges": [1, 0], "further_charges_may_be_stable": true, "transition_levels": [{"charges": "+1/0", "above_valence_band_eV": 3.87, "below_conduction_band_eV": 0.6}]}, "structure": {"cell": {"a": 14.379, "b": 6.705, "c": 7.425, "beta": 92.48}, "sites": [["Ti", "2a", 0, 0, 0], ["Sn", "2c", 0, 0, 0.5], ["Sn", "4i", 0.1976, 0, 0.1988], ["Sn", "4i", 0.1994, 0, 0.7015], ["Sn", "4i", 0.3992, 0, 0.4013], ["Sn", "4i", 0.4012, 0, 0.9022], ["O", "4g", 0, 0.2987, 0], ["O", "4i", 0.0565, 0, 0.2469], ["O", "4i", 0.1329, 0, 0.9428], ["O", "4i", 0.2599, 0, 0.4554], ["O", "4i", 0.338, 0, 0.1451], ["O", "4i", 0.4618, 0, 0.6567], ["O", "8j", 0.1009, 0.1946, 0.5952], ["O", "8j", 0.1999, 0.3056, 0.1976]], "relaxed_in": "r²SCAN", "starting_structure": "a calculated one from the Materials Project"}, "ground_state": {"method": "r²SCAN", "program": "our DFT code", "energy_above_hull_meV_per_atom": 11, "magnetic_order": "none"}, "notes_on_the_results": {"notes": ["VASP then ran DD-RSH-CAM on two of the defect's structures and on the perfect cell, with the atoms held. Those are the states that were stable in r²SCAN or might become so, and the hybrid hasn't tested any other charge. The valence-band top is the perfect cell's highest level, moved by r²SCAN's step from its k-point to the true top, and the gap of 4.5 eV is DD-RSH-CAM's by our DFT code. These values leave out spin–orbit coupling, which hardly changes the ground state's gap. DD-RSH-CAM's share of exact exchange falls from 100% at short range to 23% at long range, which is the inverse of the crystal's electronic permittivity, and is half way between at 0.3 Å. Where a band edge is made of d levels whose shell isn't full, DD-RSH-CAM's gap can be far too wide: by 1 to 3 eV in the monoxides from MnO to NiO (Liu et al., 2020, J. Phys.: Condens. Matter 32, 015502). In our tests it is 0.7 eV too wide in TiO₂, whose shell is empty, and in LiCoO₂, whose cobalt has no moment, it is 6.5 eV where HSE06 gives 4.2. Our DFT code then ran each of VASP's DD-RSH-CAM supercells again, with its own PAW files, starting from VASP's spins, and sought no other spin. The hybrid's energies and forces, the potentials for its size corrections and the perfect cell's levels are all our DFT code's. VASP's runs give only the shapes and heights of the defect's orbitals, which decide whether a state counts, and the atoms' shares of the spin.", "As the Fermi level rises through the gap, the defect's charge goes from +1 to 0. (+1/0) lies 3.87 eV above the valence-band top and 0.60 eV below the conduction-band bottom. No negative state was found to be stable in the gap (but no starting structure put a second electron into the first one's distortion).", "Counting from the valence-band top, the study from r²SCAN's energies, in HSE06's gap of 3.3 eV, has (+1/0) at 2.83 eV. That puts (+1/0) 0.44 eV below HSE06's conduction-band bottom. That study's energy at a charge of 0 isn't plain r²SCAN's, whose self-interaction tends to spread a carrier. The trapped electron's energy is taken from its orbital, as calculated in the same structure without that carrier.", "At a charge of +1, it has 1 O at 0.99 Å. At a charge of 0, with one unpaired electron and 93% of the atoms' spin on one Ti, it has 1 O at 0.98 Å.", "With self-interaction taken out, the study in r²SCAN traps an electron 0.44 eV from the conduction-band bottom, at a charge of 0. Methods can differ by half an eV or more on such a carrier, even on one structure."]}, "run_times": {"this_property": ["Our DFT code, r²SCAN DFPT permittivity and Born charges with their ground state (30 atoms, 48 k-points, further k-points of its own for the field's response): 94 s on 16 vCPUs (AMD EPYC).", "Our DFT code, RPA@r²SCAN dielectric matrix at one q-point with its ground state (30 atoms, 4 k-points, 1,492 empty bands, 150 eV screening cutoff): 86 s on 16 vCPUs (Intel Xeon).", "Our DFT code, DD-RSH-CAM single point (30 atoms, 36 k-points): 3.3 min on 16 vCPUs (Intel Xeon).", "Our DFT code, r²SCAN single point (30 atoms, 36 k-points): 18 s on 4 vCPUs (Intel Xeon).", "Our DFT code, HSE06 single point (30 atoms, 36 k-points): 89 s on 16 vCPUs (AMD EPYC).", "Our DFT code, r²SCAN single point with band energies (30 atoms, 50 k-points, bands at 4 k-points): 29 s on 4 vCPUs (Intel Xeon Platinum 8488C).", "Our DFT code, r²SCAN DFPT Γ-point phonons, permittivity and Born charges with their ground state (30 atoms, 48 k-points, further k-points of its own for the field's response): 3.4 min on 16 vCPUs (AMD EPYC).", "pydefect, finite-size charge corrections, 18 runs: 2 to 5 s each on 4 vCPUs, summing to 52 s.", "Our DFT code, DD-RSH-CAM single point of a supercell, 3 runs (1 k-point): from 12 min (91 atoms) to 18 min (91 atoms, spin-polarised) on 4 vCPUs (Intel Xeon), summing to 42 min.", "Its runs, timed or not, include those on the perfect crystal, and the semilocal search for the defect's structures."]}}